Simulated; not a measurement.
{"formula": "RhPdGe2", "space_group": "Pmc2_1", "property": "orbital make-up of the electronic states", "method": {"name": "r²SCAN, with Löwdin's projections of the states", "program": "our DFT code", "known_error": "In our tests on 61 crystals, our DFT code and VASP agreed within 0.05 eV on a centre and 1 point on a share nine times in ten, but another choice of orbitals often changes a share by 10 to 60% of itself, and typically moves a centre by 0.1 eV, or by 0.3 for an early metal's d and 0.7 for a metal's p."}, "notes": ["Our DFT code projects the states on free atoms' orbitals, made orthogonal by Löwdin's method, and our own script averages over energy, so counts and shares are approximate.", "A shell's centre is the mean energy of the middle 80% of its filled states, over all its element's atoms, and its marks are the means around their 10% and 90% points. Its count includes its share of the bonds, so a formally empty shell has one too.", "Energies are from the Fermi level, and states are counted down to −12 eV, or −17 for Ge 4s and Ge 4p. A shell may have gaps between its marks, so its centre is a mean and needn't be a level. Weight in a distant band can pull a mark far out, and the centre too.", "Densities of states are of both spins, and are converged to about 5%, except beside narrow peaks and in dips. Those at the Fermi level are averaged over about 0.1 eV, so beside a steep edge they take in its tail.", "The rest of the states lies in shells that aren't named, such as most elements' outer s, or in no orbital, as between the atoms. Most metals' empty p shells aren't projected on, so their neighbours' counts and shares take in part of that weight."], "values": {"filled_shells": {"Rh 4d": {"electrons_per_atom": 8.4, "centre_eV": -3.02, "lower_mark_eV": -5.5, "upper_mark_eV": -1.3}, "Pd 4d": {"electrons_per_atom": 9.2, "centre_eV": -3.85, "lower_mark_eV": -5.8, "upper_mark_eV": -2.1}, "Ge 4s": {"electrons_per_atom": 1.4, "centre_eV": -9.05, "lower_mark_eV": -11.2, "upper_mark_eV": -3.2}, "Ge 4p": {"electrons_per_atom": 2.6, "centre_eV": -3.85, "lower_mark_eV": -7.3, "upper_mark_eV": -0.9}}, "states_at_the_fermi_level_per_eV_per_atom": 0.3, "mean_states_per_eV_per_atom_in_ranges_from_the_fermi_level": {"−1.5 to 0 eV": 0.46, "−0.3 to 0 eV": 0.23, "0 to 0.3 eV": 0.31, "0 to 1.5 eV": 0.3}, "shares_at_the_fermi_level_percent": {"Ge 4p": 37, "Rh 4d": 35, "Pd 4d": 16, "Ge 4s": 7, "the rest": 5}, "states_at_the_fermi_level_per_eV_per_atom_of_its_element": {"Rh 4d": 0.43, "Pd 4d": 0.2, "Ge 4s": 0.042, "Ge 4p": 0.22}}, "structure": {"cell": {"a": 3.52, "b": 6.305, "c": 5.622}, "sites": [["Rh", "2a", 0, 0.0524, 0], ["Pd", "2b", 0.5, 0.4442, 0.0035], ["Ge", "2a", 0, 0.3175, 0.3177], ["Ge", "2b", 0.5, 0.1629, 0.6931]], "relaxed_in": "r²SCAN", "starting_structure": "a calculated one from the Open Quantum Materials Database"}, "ground_state": {"method": "r²SCAN", "program": "our DFT code", "energy_above_hull_meV_per_atom": 0, "magnetic_order": "none"}, "notes_on_the_results": {"notes": ["Within 1.5 eV of the Fermi level the density of states, per eV and atom and averaged over about 0.1 eV, is highest (0.70) at −1.40 eV. Within 1.5 eV of the Fermi level it is lowest (0.20) at −0.25 eV."]}, "run_times": {"this_property": ["Our DFT code, r²SCAN single point with density of states (8 atoms, 420 k-points, 2,508-point k-mesh for the density of states): 38 s on 16 vCPUs (AMD EPYC)."]}}